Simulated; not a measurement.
{"formula": "Fe3GeC", "space_group": "C2/c", "property": "electric field gradients and quadrupole couplings", "method": {"name": "r²SCAN", "program": "dft", "known_error": "In our tests on 74 crystals, none a known magnet or with a U, 83 quadrupole couplings lay typically 10% from the measured ones, but small ones can be far off, and in four salts with nearly degenerate d orbitals Fe's Mössbauer splittings were mostly 1.6 to 3 times too large."}, "notes": ["The gradients are for atoms at rest. Vzz is the tensor's principal value of largest size. A coupling is the size of eQVzz/h, for the isotope's tabulated quadrupole moment Q (Stone, IAEA, INDC(NDS)-0833, 2021). A site's number counts its element's sites in the structure's order.", "The gradients are those of the magnetic state, whose order, uneven filling of the orbitals or slight distortion can give a site a gradient or an asymmetry that the structure's symmetry forbids. Where it makes a site's atoms differ, the largest is given. An NQR line leaves out the hyperfine field of that order, which would split it.", "The remaining notes are on the crystal's structure and ground state.", "r²SCAN puts the magnetic metals Cr, Fe and Co too low in energy beside many of their compounds, so one that has been made can seem unstable, most of all where that element is among its competing phases.", "A non-collinear magnetic order, of which none was calculated, may be lower.", "r²SCAN can give a metal moments that are too large, or that the real one lacks, and can choose the wrong order."], "caution": "Some of these results are doubtful; see the notes after them.", "values": {"sites": {"Fe1": {"Vzz_1e21_V_per_m2": -8.88, "asymmetry": 0.23}, "Fe2": {"Vzz_1e21_V_per_m2": -6.92, "asymmetry": 0.57}, "Ge": {"Vzz_1e21_V_per_m2": -5.07, "asymmetry": 0.64, "Vzz_axis": "at 29° to its shortest bond (to Fe)", "isotope": "73Ge", "quadrupole_coupling_size_MHz": 24.0, "highest_NQR_line_MHz": 3.87}, "C": {"Vzz_1e21_V_per_m2": -0.3, "asymmetry": 0.34}}}, "structure": {"cell": {"a": 9.098, "b": 5.364, "c": 5.39, "beta": 121.73}, "sites": [["Fe", "4e", 0, 0.7099, 0.25], ["Fe", "8f", 0.233, 0.0462, 0.6959], ["Ge", "4e", 0, 0.2373, 0.25], ["C", "4c", 0.25, 0.25, 0]], "relaxed_in": "r²SCAN", "starting_structure": "a calculated one from the Alexandria database"}, "ground_state": {"method": "r²SCAN", "program": "dft", "energy_above_hull_meV_per_atom": 206, "magnetic_order": "antiferromagnetic", "kind_of_order_is_decided_in_this_method": false}, "notes_on_the_results": {"notes": ["By Löwdin's projections, Ge's p orbital along the axis of Vzz holds 1.11 electrons, and the two across it 1.06 each on average. These counts move charge from anions to cations, so they compare only between sites with like neighbours, and to about 0.03 electron. In our tests an imbalance of under 0.2 electron followed the gradient poorly.", "At Fe1, Fe2 and C, a coarser mesh of k-points may change the gradient by up to a quarter, or by 0.04 × 10²¹ V/m² where it is small.", "The remaining notes are on the crystal's structure and ground state.", "The crystal's relaxation began in space group I4/mcm with 10 atoms in the primitive cell, and didn't keep that symmetry.", "The magnetic order is undecided, since the lowest states are too close to rank with confidence."]}, "run_times": {"this_property": ["r²SCAN single point with electric field gradients, 2 runs (10 atoms, spin-polarised): 3.5 min (12×12×12 k-mesh) and 5.4 min (3,600 k-points) on 16 vCPUs (AMD EPYC).", "r²SCAN single point (10 atoms, 810 k-points, spin-polarised): 1.8 min on 16 vCPUs (AMD EPYC).", "Together these used 2.9 vCPU-hours."]}}